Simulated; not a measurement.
{"subject": "Diffusion of Pd in place of Al, with one Al vacancy, along the (112)[1-10] symmetric tilt boundary of CuAl2 (θ phase)", "series": ["Vacancies, alone or with a guest, diffusing along the (112)[1-10] symmetric tilt boundary of CuAl2 (θ phase), in which the moving element changes", "Diffusion of Pd in place of Al, with one Al vacancy, along grain boundaries of CuAl2 (θ phase), in which the boundary changes"], "method": "Plane-wave PAW r²SCAN in our DFT code, at a cutoff of 450 eV, with no spin–orbit coupling, zero-point energy, tunnelling or entropy. The periodic cell has 138 sites and one defect, 9.8 Å from its images. Its size is fixed, as are the atoms at its second boundary, 12.1 Å away. The perfect crystal's cell has 96 sites, and meshes that are about as dense. A learned potential proposed the defect's forms and the hops between them, some of several atoms at once, within about 4.5 Å of the boundary. An optimiser of ours then relaxed on r²SCAN's forces the forms that might be lowest, and the forms and saddles of the lowest routes, aiming at 0.03 eV/Å, on 6 k-points and with a Gaussian smearing of 0.25 eV. Those runs had no spin. It passed by those of the host's hops that the potential, corrected by the case's DFT results, put about 0.3 eV or more under their route's top. For some lesser hop it found only a path that stays under the route's top, and no saddle. Hops in which atoms pass from site to site in a ring round the cell, or that take an antisite about half its width from the rest of the defect, were left out. Each relaxed hop was traced from end to end, in steps that move no atom by more than about 1 Å, so a short one may have no points but its ends and its top. No frequencies were calculated. Each energy is a single point on 31 k-points, with a search for lower electronic states, extrapolated from a smearing of 0.15 eV. There the program solves a few k-points and interpolates to the rest, and the search's trials take a coarser mesh. The other methods are such single points on r²SCAN's deciding structures, on 31 k-points, scaled to their own volume of CuAl2: PBEsol (360 eV, lengths × 1.0011) and RPBE (360 eV, lengths × 1.0199). Lengths, charges and moments are r²SCAN's. A route is a chain of hops that carries Pd on without end, at least partly along the named direction, and its migration barrier is its highest point over that defect's lowest form. A guest and its vacancy or extra atom travel together, within about half the cell's width, so routes on which they part are left out. Of the host's atoms only Al was sent from site to site, so forms and routes with antisites weren't sought, though any that turned up count. They could raise or lower the barrier. Each migration barrier counts from the lowest state in its own cell, so where the boundary binds the mover it can have a higher one than the crystal and still carry more.", "known_errors": "In random cases without a gap, a second search, twice as hard and on another potential, changed the easiest direction's value by 0.03 eV on average (2% of the mean value), and by over 0.1 eV in 4 of 32, and the other direction's by 0.02 eV on average (1% of the mean value), and by over 0.1 eV in 3 of 32. In tests, mostly of metals' grain boundaries, a new search in a cell of about twice the area changed the easiest direction's value by 0.15 eV on average (8% of the mean value), and by over 0.1 eV in 7 of 12, and the other direction's by 0.13 eV on average (6% of the mean value), and by over 0.1 eV in 3 of 11. One ordered boundary or interface at 0 K isn't a real one, which is more disordered and has many routes. ", "lab_check": "Too few measurements could be compared to pass or fail our migration barriers in conducting compounds. The mean error of r²SCAN was 1.56 eV for 3 loosely measured activation energies of guests in films of TiN (205% of their size, with all of ours too high). Such measurements disagree widely, and a film may have open gaps between its grains.", "clean_boundary": {"method": "r²SCAN", "crystal": "θ phase", "disorientation_deg": 59.03, "energy_J_m2": 0.232, "excess_volume_A": 0.06, "roomiest_hole_radius_A": 2.33, "roomiest_hole_radius_in_the_bulk_A": 1.85, "repeat_in_coincidence_cells": 2, "found_by": "A search of 14,672 trials on interatomic potentials, ranked by the learned PET-MAD, varied the grains' slide, the boundary's number of atoms and its repeat, at the crystal's composition. r²SCAN relaxed the lowest candidates, and this is the lowest of those that ended soundly, or the simplest that ties with it."}, "doubts": ["At the boundary a lone Al vacancy's lowest form has antisites in r²SCAN. Those weren't sought systematically beside the guest, so the pair may be only metastable, and its values don't compare with that vacancy's.", "Some of these results are doubtful; see the notes after them."], "in_the_perfect_crystal": [{"defect": "Pd in place of Al, with one Al vacancy", "searched": {"PET-MAD": {"starts": 122, "forms": 24, "paths": 77}, "r²SCAN": {"forms": 10, "paths": 6, "further_tops_looked_at": 1}}, "forms": [{"form": "A", "Pd": {"neighbours_A": {"Al": [2.5, 2.8, 2.82, 2.85, 2.86, 2.95, 2.97, 3.13], "Cu": [2.68, 2.68, 2.72, 2.73]}, "next_atom_beyond_those_A": 3.36, "Voronoi_volume_A3": 15.7, "from_the_nearest_Al_site_A": 0.22, "Bader_charge_e": -1.21}, "emptiest_Al_site_before_it_was_emptied": {"neighbours_A": {"Cu": [2.56, 2.56, 2.56, 2.56], "Al": [2.7, 2.85, 2.85, 3.07, 3.07, 3.07, 3.07, 3.19, 3.19, 3.19, 3.19]}, "next_atom_beyond_those_A": 4.24, "Voronoi_volume_A3": 15.6}, "nearest_atom_to_that_site_now_A": 2.57, "Pd_to_that_A": 3.06, "over_the_lowest_form_eV": {"r²SCAN": 0.0}}, {"form": "B", "Pd": {"neighbours_A": {"Al": [2.5, 2.81, 2.83, 2.87, 2.89, 2.93, 2.97, 3.13], "Cu": [2.67, 2.68, 2.7, 2.72]}, "next_atom_beyond_those_A": 3.36, "Voronoi_volume_A3": 15.8, "from_the_nearest_Al_site_A": 0.21, "Bader_charge_e": -1.21}, "emptiest_Al_site_before_it_was_emptied": {"neighbours_A": {"Cu": [2.56, 2.56, 2.56, 2.56], "Al": [2.7, 2.85, 2.85, 3.07, 3.07, 3.07, 3.07, 3.19, 3.19, 3.19, 3.19]}, "next_atom_beyond_those_A": 4.24, "Voronoi_volume_A3": 15.6}, "nearest_atom_to_that_site_now_A": 2.55, "Pd_to_that_A": 2.96, "over_the_lowest_form_eV": {"r²SCAN": 0.04}}, {"form": "C", "Pd": {"neighbours_A": {"Al": [2.53, 2.76, 2.77, 2.97, 2.98, 2.98, 3.0, 3.07, 3.17, 3.27, 3.29], "Cu": [2.68, 2.69, 2.69, 2.69]}, "next_atom_beyond_those_A": 4.11, "Voronoi_volume_A3": 15.4, "from_the_nearest_Al_site_A": 0.15, "Bader_charge_e": -1.16}, "emptiest_Al_site_before_it_was_emptied": {"neighbours_A": {"Cu": [2.56, 2.56, 2.56, 2.56], "Al": [2.7, 2.85, 2.85, 3.07, 3.07, 3.07, 3.07, 3.19, 3.19, 3.19, 3.19]}, "next_atom_beyond_those_A": 4.24, "Voronoi_volume_A3": 15.6}, "nearest_atom_to_that_site_now_A": 2.59, "Pd_to_that_A": 5.71, "over_the_lowest_form_eV": {"r²SCAN": 0.05}}, {"form": "D", "Pd": {"neighbours_A": {"Al": [2.48, 2.79, 2.93, 2.93, 2.94, 2.94, 3.07, 3.08], "Cu": [2.69, 2.7, 2.7, 2.7]}, "next_atom_beyond_those_A": 3.37, "Voronoi_volume_A3": 16.3, "from_the_nearest_Al_site_A": 0.25, "Bader_charge_e": -1.06}, "emptiest_Al_site_before_it_was_emptied": {"neighbours_A": {"Cu": [2.56, 2.56, 2.56, 2.56], "Al": [2.7, 2.85, 2.85, 3.07, 3.07, 3.07, 3.07, 3.19, 3.19, 3.19, 3.19]}, "next_atom_beyond_those_A": 4.24, "Voronoi_volume_A3": 15.6}, "nearest_atom_to_that_site_now_A": 2.59, "Pd_to_that_A": 2.99, "over_the_lowest_form_eV": {"r²SCAN": 0.15}}], "main_hops": [{"hop": 1, "between_forms": ["D", "one that isn't listed"], "atoms_that_move_A": [["Al", 2.71]], "Al_at_the_top": {"neighbours_A": {"Cu": [2.32, 2.32]}, "next_atom_beyond_those_A": 2.76, "Voronoi_volume_A3": 19.0, "Bader_charge_e": 1.26}, "top_over_the_lowest_form_eV": {"r²SCAN": 0.72}}, {"hop": 2, "between_forms": ["D", "D"], "atoms_that_move_A": [["Pd", 3.14]], "Pd_at_the_top": {"neighbours_A": {"Cu": [2.48, 2.48], "Al": [2.5, 2.5]}, "next_atom_beyond_those_A": 3.0, "Voronoi_volume_A3": 18.6, "Bader_charge_e": -1.15}, "top_over_its_two_ends_eV": {"r²SCAN": [0.65, 0.65]}, "top_over_the_lowest_form_eV": {"r²SCAN": 0.79}}], "lowest_route_in_any_direction": {"hops_in_a_repeat": 10, "repeat_A": 4.87, "highest_hop": 2, "migration_barrier_eV": {"r²SCAN": 0.79, "PBEsol": 0.82, "RPBE": 0.68}}}], "at_the_boundary": [{"defect": "Pd in place of Al, with one Al vacancy", "searched": {"PET-MAD": {"starts": 732, "forms": 473, "paths": 356}, "r²SCAN": {"forms": 33, "paths": 15, "further_tops_looked_at": 16}}, "forms": [{"form": "A", "Pd": {"height_A": 0.38, "neighbours_A": {"Al": [2.5, 2.52, 2.57, 2.62, 2.63, 2.77, 2.81, 2.89], "Cu": [2.71, 2.74, 2.77]}, "next_atom_beyond_those_A": 4.13, "Voronoi_volume_A3": 14.3, "from_the_nearest_Al_site_A": 2.03}, "emptiest_Al_site_before_it_was_emptied": {"height_A": 0.2, "neighbours_A": {"Cu": [2.45, 2.46, 2.54], "Al": [2.72, 2.76, 2.81, 2.84, 2.84, 2.87, 2.9, 3.06]}, "next_atom_beyond_those_A": 3.19, "Voronoi_volume_A3": 14.9}, "nearest_atom_to_that_site_now_A": 1.14, "Pd_to_that_A": 4.14, "host_atoms_well_off_their_sites": 4, "over_the_lowest_form_eV": {"r²SCAN": 0.0}}, {"form": "B", "Pd": {"height_A": 1.56, "neighbours_A": {"Al": [2.55, 2.75, 2.76, 2.84, 2.85, 2.87, 2.99, 3.03], "Cu": [2.6, 2.67, 2.76, 2.91]}, "next_atom_beyond_those_A": 3.4, "Voronoi_volume_A3": 15.5, "from_the_nearest_Al_site_A": 0.27}, "antisites": ["Cu on Al, 2.5 Å from the empty site"], "element_of_the_empty_site": "Cu", "emptiest_Al_site_before_it_was_emptied": {"height_A": 0.2, "neighbours_A": {"Cu": [2.45, 2.46, 2.54], "Al": [2.72, 2.76, 2.81, 2.84, 2.84, 2.87, 2.9, 3.06]}, "next_atom_beyond_those_A": 3.19, "Voronoi_volume_A3": 14.9}, "nearest_atom_to_that_site_now_A": 0.28, "Pd_to_that_A": 2.72, "host_atoms_well_off_their_sites": 1, "over_the_lowest_form_eV": {"r²SCAN": 0.93}}, {"form": "C", "Pd": {"height_A": 0.17, "neighbours_A": {"Al": [2.45, 2.61, 2.63, 2.63, 2.68, 2.84], "Cu": [2.59, 2.6, 2.63]}, "next_atom_beyond_those_A": 3.14, "Voronoi_volume_A3": 15.2, "from_the_nearest_Al_site_A": 0.8}, "emptiest_Al_site_before_it_was_emptied": {"height_A": 1.32, "neighbours_A": {"Cu": [2.51, 2.52, 2.56, 3.12], "Al": [2.72, 2.83, 2.91, 2.96, 3.01, 3.09, 3.09, 3.13]}, "next_atom_beyond_those_A": 3.21, "Voronoi_volume_A3": 16.2}, "nearest_atom_to_that_site_now_A": 2.54, "Pd_to_that_A": 3.33, "over_the_lowest_form_eV": {"r²SCAN": 1.05}}], "main_hops": [{"hop": 1, "between_forms": ["one that isn't listed", "one that isn't listed"], "atoms_that_move_A": [["Pd", 2.23], ["Cu", 1.91], ["Al", 0.87]], "Pd_at_the_top": {"height_A": 2.53, "neighbours_A": {"Al": [2.35, 2.49, 2.57, 2.69, 2.85], "Cu": [2.56, 2.57, 2.61, 2.92]}, "next_atom_beyond_those_A": 3.28, "Voronoi_volume_A3": 14.9}, "top_over_the_lowest_form_eV": {"r²SCAN": 1.68}}, {"hop": 2, "between_forms": ["one that isn't listed", "one that isn't listed"], "atoms_that_move_A": [["Pd", 3.16], ["Al", 2.13]], "Pd_at_the_top": {"height_A": 1.96, "neighbours_A": {"Al": [2.42, 2.49, 2.53, 2.54], "Cu": [2.61, 2.61, 2.69]}, "next_atom_beyond_those_A": 3.47, "Voronoi_volume_A3": 17.4}, "top_over_the_lowest_form_eV": {"r²SCAN": 1.71}}, {"hop": 3, "between_forms": ["B", "C"], "atoms_that_move_A": [["Pd", 3.33], ["Cu", 2.98]], "Pd_at_the_top": {"height_A": 0.42, "neighbours_A": {"Al": [2.51, 2.57, 2.58, 2.76, 2.85], "Cu": [2.62, 2.66, 3.03, 3.17]}, "next_atom_beyond_those_A": 3.37, "Voronoi_volume_A3": 17.4}, "top_over_its_two_ends_eV": {"r²SCAN": [0.87, 0.74]}, "top_over_the_lowest_form_eV": {"r²SCAN": 1.79}}], "lowest_route_along_[1-10]": {"hops_in_a_repeat": 27, "repeat_A": {"[1-10]": 8.49, "[11-1]": 4.87}, "highest_hop": 3, "migration_barrier_eV": {"r²SCAN": 1.79, "PBEsol": 1.78, "RPBE": 1.59}}, "lowest_route_along_[11-1]": {"hops_in_a_repeat": 27, "repeat_A": {"[1-10]": 8.49, "[11-1]": 4.87}, "highest_hop": 3, "migration_barrier_eV": {"r²SCAN": 1.79, "PBEsol": 1.78, "RPBE": 1.59}}}], "result": {"in the perfect crystal": {"migration_barrier_eV": {"r²SCAN": 0.79, "PBEsol": 0.82, "RPBE": 0.68}}, "along [1-10]": {"migration_barrier_eV": {"r²SCAN": 1.79, "PBEsol": 1.78, "RPBE": 1.59}}, "along [11-1]": {"migration_barrier_eV": {"r²SCAN": 1.79, "PBEsol": 1.78, "RPBE": 1.59}}, "segregation_energy_eV_negative_if_bound": {"r²SCAN": -2.02, "PBEsol": -2.06, "RPBE": -1.94}, "easiest_top_over_the_lowest_state_in_the_perfect_crystal_eV": {"r²SCAN": -0.23, "PBEsol": -0.28, "RPBE": -0.35}, "easiest_direction_less_the_perfect_crystal_eV": {"r²SCAN": 1.0, "PBEsol": 0.95, "RPBE": 0.92}, "agreement": "The methods agree on the sign. In r²SCAN, PBEsol and RPBE the migration barrier is higher along the boundary. They span 0.08 eV, or 8% of the largest.", "with_the_segregation_energy_counted": {"about": "That difference plus the segregation energy is the change in the activation energy of the flux that this defect carries, while it's dilute and in equilibrium with the perfect crystal. A strongly bound one soon fills its sites, and then gains less. Another defect may carry more.", "easiest_direction_less_the_perfect_crystal_eV": {"r²SCAN": -1.03, "PBEsol": -1.11, "RPBE": -1.02}, "agreement": "The methods agree on the sign. In r²SCAN, PBEsol and RPBE that flux has a lower activation energy along the boundary. They span 0.09 eV, or 8% of the largest."}, "second_code": "On the same structures and the relaxations' k-points, r²SCAN gives the easiest route a migration barrier of 1.79 eV in our DFT code and 1.79 eV in VASP, 0% apart.", "log10_rates": {"about": "The common logarithm of (kT/h) exp(−E/kT), per second, with that migration barrier as E. The prefactor is assumed, and entropies and correlation are left out, so it may be off by a few powers of ten. It's for a defect that is already there.", "at_100_C": {"easiest direction": {"r²SCAN": -11.3, "PBEsol": -11.2, "RPBE": -8.6, "spread": 2.7}, "perfect crystal": {"r²SCAN": 2.2, "PBEsol": 1.8, "RPBE": 3.7, "spread": 1.9}}, "at_400_C": {"easiest direction": {"r²SCAN": -0.3, "PBEsol": -0.2, "RPBE": 1.2, "spread": 1.5}, "perfect crystal": {"r²SCAN": 7.2, "PBEsol": 7.0, "RPBE": 8.1, "spread": 1.1}}}}, "structures": {"of": "Pd in place of Al, with one Al vacancy, at the boundary, relaxed in r²SCAN", "cell_A": [[8.4873, 4.8752, 0.0], [0.0, 9.7504, 0.0], [0.0, 0.0, 24.1337]], "boundary_at_z_A": 12.07, "symbols": "Cu Cu Cu Cu Cu Cu Cu Cu Cu Cu Cu Al Al Al Al Al Al Al Al Al Al Al Al Al Al Al Cu Cu Cu Cu Cu Cu Cu Cu Cu Cu Cu Cu Cu Cu Cu Cu Cu Cu Cu Cu Cu Cu Cu Cu Cu Cu Cu Cu Cu Cu Cu Cu Cu Cu Cu Al Al Al Al Al Al Al Al Al Al Al Al Al Al Al Al Al Al Al Al Al Al Al Al Al Al Al Al Al Al Al Al Al Al Al Al Al Al Al Al Al Al Al Al Al Al Al Al Al Al Al Al Al Al Al Al Al Al Al Al Al Al Al Al Al Al Al Al Al Al Al Al Al Al Al Pd", "lowest_form_A": [[2.21, 10.49, 0.03], [5.4, 8.66, 0.21], [7.33, 7.24, 1.54], [7.44, 12.09, 1.56], [3.24, 7.19, 1.64], [3.24, 2.31, 1.65], [5.28, 12.27, 22.18], [5.28, 7.36, 22.19], [1.08, 7.25, 22.24], [1.07, 2.35, 22.29], [2.49, 5.52, 24.07], [5.26, 6.21, 0.24], [5.37, 11.35, 0.3], [1.02, 3.48, 0.87], [1.04, 8.43, 1.06], [6.68, 4.68, 1.79], [3.84, 9.62, 1.83], [6.82, 9.65, 1.85], [3.94, 4.65, 1.85], [4.6, 9.84, 22.17], [7.44, 8.48, 22.81], [7.35, 13.24, 23.09], [3.24, 3.05, 23.46], [3.14, 7.98, 23.46], [8.26, 5.86, 23.91], [8.46, 10.73, 23.94], [7.45, 6.03, 3.76], [7.49, 10.92, 3.82], [3.22, 6.01, 3.8], [3.22, 10.9, 3.83], [7.48, 4.83, 5.88], [7.48, 9.7, 5.9], [3.23, 9.7, 5.9], [3.22, 4.83, 5.88], [7.49, 13.39, 8.0], [7.48, 8.51, 8.01], [3.24, 8.52, 7.98], [3.23, 3.66, 7.95], [3.23, 2.5, 10.04], [3.23, 7.34, 10.11], [7.52, 7.32, 10.17], [7.5, 12.19, 10.18], [7.46, 8.76, 12.29], [7.42, 3.88, 12.3], [3.17, 6.11, 12.46], [1.01, 7.39, 13.52], [0.95, 2.53, 13.52], [5.19, 7.29, 13.65], [5.31, 12.17, 13.68], [1.04, 8.61, 15.79], [1.03, 3.72, 15.8], [5.19, 8.6, 15.8], [5.19, 3.72, 15.79], [1.0, 9.78, 17.92], [1.01, 4.9, 17.92], [5.23, 4.91, 17.93], [5.24, 9.79, 17.95], [1.0, 1.24, 20.02], [1.0, 6.11, 20.01], [5.24, 6.14, 20.04], [5.24, 11.0, 20.06], [1.12, 5.89, 2.4], [1.08, 1.12, 2.41], [5.35, 12.13, 3.08], [5.32, 7.29, 3.1], [8.25, 13.32, 3.79], [8.24, 8.42, 3.81], [2.42, 3.54, 3.82], [2.43, 8.41, 3.83], [5.35, 4.74, 4.48], [5.36, 9.62, 4.49], [1.09, 1.22, 5.23], [1.11, 6.1, 5.24], [6.71, 7.27, 5.9], [6.72, 12.14, 5.91], [3.98, 7.26, 5.89], [4.0, 2.39, 5.89], [1.11, 8.45, 6.59], [1.1, 3.57, 6.58], [5.37, 4.89, 7.3], [5.36, 9.76, 7.32], [8.23, 10.96, 8.03], [8.24, 6.09, 8.02], [2.46, 10.96, 7.98], [2.45, 6.1, 7.99], [5.37, 7.24, 8.6], [5.38, 12.12, 8.6], [1.11, 8.63, 9.44], [1.11, 3.78, 9.44], [6.73, 9.81, 10.06], [6.77, 4.93, 10.07], [4.02, 4.98, 10.0], [1.16, 6.12, 10.83], [3.98, 0.1, 10.06], [5.3, 12.58, 11.29], [5.35, 7.7, 11.27], [2.94, 8.5, 12.28], [1.16, 1.24, 10.76], [2.78, 3.71, 12.13], [7.4, 11.17, 12.55], [7.37, 6.29, 12.56], [1.08, 9.85, 13.55], [5.1, 4.85, 13.44], [1.06, 4.97, 13.59], [5.16, 9.75, 13.46], [7.35, 8.3, 14.66], [7.38, 13.21, 14.66], [3.1, 2.4, 15.0], [3.09, 7.3, 15.08], [0.25, 1.3, 15.86], [0.27, 6.19, 15.88], [6.0, 11.02, 15.88], [5.98, 6.14, 15.85], [3.12, 9.89, 16.5], [3.12, 4.99, 16.48], [7.36, 13.41, 17.33], [7.36, 8.54, 17.32], [1.77, 7.35, 17.91], [1.77, 2.47, 17.91], [4.49, 7.36, 17.92], [4.49, 12.23, 17.93], [7.37, 6.18, 18.57], [7.37, 11.05, 18.58], [3.12, 9.73, 19.34], [3.13, 4.85, 19.35], [0.2, 3.61, 19.98], [0.21, 8.49, 20.0], [6.02, 3.67, 20.03], [6.01, 8.56, 20.05], [3.13, 7.39, 20.68], [3.13, 2.5, 20.69], [7.37, 5.95, 21.36], [7.39, 10.94, 21.39], [1.72, 4.75, 21.9], [1.75, 9.66, 21.92], [4.55, 4.92, 22.07], [3.16, 11.0, 12.44]], "top_of_the_easiest_route_A": [[2.21, 10.49, 0.03], [5.4, 8.66, 0.21], [7.33, 7.24, 1.54], [7.44, 12.09, 1.56], [3.24, 7.19, 1.64], [3.24, 2.31, 1.65], [5.28, 12.27, 22.18], [5.28, 7.36, 22.19], [1.08, 7.25, 22.24], [1.07, 2.35, 22.29], [2.49, 5.52, 24.07], [5.26, 6.21, 0.24], [5.37, 11.35, 0.3], [1.02, 3.48, 0.87], [1.04, 8.43, 1.06], [6.68, 4.68, 1.79], [3.84, 9.62, 1.83], [6.82, 9.65, 1.85], [3.94, 4.65, 1.85], [4.6, 9.84, 22.17], [7.44, 8.48, 22.81], [7.35, 13.24, 23.09], [3.24, 3.05, 23.46], [3.14, 7.98, 23.46], [8.26, 5.86, 23.91], [8.46, 10.73, 23.94], [7.45, 6.04, 3.75], [7.48, 10.92, 3.81], [3.22, 6.01, 3.81], [3.22, 10.9, 3.83], [7.47, 4.85, 5.85], [7.47, 9.72, 5.89], [3.23, 9.7, 5.88], [3.22, 4.82, 5.89], [7.48, 13.4, 7.95], [7.48, 8.54, 8.0], [3.24, 8.48, 7.96], [3.2, 3.64, 7.98], [3.2, 2.37, 10.07], [3.26, 7.33, 10.1], [7.49, 7.3, 10.16], [7.42, 12.27, 10.22], [7.06, 8.51, 12.3], [6.44, 4.05, 12.13], [3.11, 6.01, 12.25], [1.16, 7.38, 13.63], [0.98, 2.62, 13.58], [5.26, 7.44, 13.7], [5.25, 12.29, 13.68], [1.05, 8.61, 15.8], [1.02, 3.69, 15.89], [5.23, 8.63, 15.88], [5.27, 3.71, 15.87], [1.01, 9.79, 17.9], [1.02, 4.91, 17.95], [5.26, 4.92, 17.96], [5.25, 9.82, 17.98], [1.0, 1.23, 20.01], [1.01, 6.12, 20.02], [5.26, 6.14, 20.05], [5.26, 11.01, 20.07], [1.12, 5.89, 2.4], [1.08, 1.12, 2.41], [5.35, 12.13, 3.08], [5.32, 7.29, 3.09], [8.24, 13.33, 3.78], [8.24, 8.43, 3.81], [2.42, 3.54, 3.83], [2.43, 8.41, 3.82], [5.34, 4.74, 4.46], [5.35, 9.61, 4.48], [1.09, 1.23, 5.22], [1.11, 6.1, 5.24], [6.72, 7.28, 5.9], [6.71, 12.15, 5.89], [3.99, 7.25, 5.88], [3.99, 2.39, 5.9], [1.1, 8.45, 6.5], [1.09, 3.57, 6.56], [5.34, 4.92, 7.28], [5.37, 9.79, 7.31], [8.22, 11.0, 8.02], [8.27, 6.12, 7.98], [2.46, 10.94, 7.97], [2.42, 6.1, 7.98], [5.39, 7.27, 8.62], [5.35, 12.14, 8.6], [1.12, 8.64, 9.27], [1.1, 3.75, 9.39], [6.92, 9.8, 10.15], [6.66, 4.93, 9.86], [4.06, 9.72, 9.95], [3.79, 4.85, 10.07], [1.14, 1.48, 11.14], [5.22, 11.67, 11.33], [5.36, 6.76, 11.36], [0.38, 8.72, 11.77], [3.16, 8.44, 12.27], [3.02, 3.35, 12.3], [7.46, 11.14, 12.83], [7.46, 6.14, 13.1], [1.82, 10.03, 13.85], [4.72, 4.98, 13.81], [1.77, 5.01, 14.01], [4.8, 9.9, 13.68], [7.4, 8.78, 14.64], [7.43, 13.47, 14.46], [3.14, 2.52, 15.07], [3.17, 7.33, 15.14], [0.21, 1.31, 15.82], [0.24, 6.21, 15.87], [6.03, 11.07, 15.87], [6.02, 6.21, 15.87], [3.14, 9.92, 16.5], [3.14, 5.0, 16.54], [7.39, 13.41, 17.27], [7.36, 8.52, 17.35], [1.78, 7.35, 17.93], [1.79, 2.46, 17.94], [4.5, 7.37, 17.96], [4.49, 12.25, 17.96], [7.38, 6.17, 18.59], [7.39, 11.06, 18.59], [3.12, 9.73, 19.35], [3.14, 4.84, 19.37], [0.21, 3.61, 20.0], [0.22, 8.5, 19.98], [6.04, 3.68, 20.04], [6.03, 8.56, 20.07], [3.13, 7.39, 20.69], [3.13, 2.49, 20.69], [7.38, 5.94, 21.37], [7.4, 10.93, 21.4], [1.73, 4.75, 21.91], [1.75, 9.65, 21.92], [4.55, 4.92, 22.08], [0.75, 4.94, 11.64]]}, "notes_on_the_results": {"doubts": ["For Pd in place of Al, with one Al vacancy, at the boundary: its route along [1-10] passes a form with an atom on another element's site, and such routes weren't sought systematically.", "For Pd in place of Al, with one Al vacancy, at the boundary: its route along [11-1] passes a form with an atom on another element's site, and such routes weren't sought systematically."]}, "run_times": ["search for forms and paths on the learned potential PET-MAD (137 atoms): 5,847 s on 16 vCPUs (AMD EPYC).", "r²SCAN relaxations of forms, paths and saddles in our DFT code, 18 runs (137 atoms): 13 to 121 s each on one H100.", "force constants on the learned potential PET-MAD, from which DFT's optimiser starts, 13 runs (137 atoms): 56 to 224 s each on 8 vCPUs (AMD EPYC).", "search for forms and paths on the learned potential PET-MAD, 15 runs (95 to 137 atoms): 2 to 1,500 s each on 8 vCPUs (AMD EPYC, Intel Xeon).", "r²SCAN single point, with a search for lower electronic states, in our DFT code, 6 runs (137 atoms): 29 to 40 s each on one H100.", "PBEsol stresses of the perfect crystal, for its lattice, in our DFT code (6 atoms): 51 s on 16 vCPUs (AMD EPYC).", "PBEsol single point, with a search for lower electronic states, in our DFT code, 2 runs (137 atoms): 15 to 16 s each on one H100.", "RPBE stresses of the perfect crystal, for its lattice, in our DFT code (6 atoms): 49 s on 16 vCPUs (AMD EPYC).", "RPBE single point, with a search for lower electronic states, in our DFT code, 3 runs (137 to 138 atoms): 16 to 18 s each on one H100.", "r²SCAN single point, with a search for lower electronic states, in our DFT code (138 atoms): 25 s on one H200.", "PBEsol single point, with a search for lower electronic states, in our DFT code (138 atoms): 15 s on one H200.", "r²SCAN relaxations of forms, paths and saddles in our DFT code, 13 runs (95 atoms): 157 to 579 s each on 8 vCPUs (AMD EPYC 9755).", "r²SCAN single point, with a search for lower electronic states, in our DFT code, 7 runs (95 to 96 atoms): 247 to 541 s each on 8 vCPUs (AMD EPYC, AMD EPYC 9755).", "PBEsol single point, with a search for lower electronic states, in our DFT code, 4 runs (95 to 96 atoms): 120 to 202 s each on 8 vCPUs (AMD EPYC, AMD EPYC 9755).", "RPBE single point, with a search for lower electronic states, in our DFT code, 4 runs (95 to 96 atoms): 129 to 251 s each on 8 vCPUs (AMD EPYC, AMD EPYC 9755)."]}